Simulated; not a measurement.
{"property": "local vibrational modes of a defect", "host": "bulk 2H-MoS₂", "formula": "MoS2", "defect": "O on a site of S paired with Ti on a site of Mo", "symbol": "O_S–Ti_Mo", "charge": "0", "space_group_of_the_host": "P6_3/mmc", "series": ["Local modes of O on a site of S paired with another defect, in bulk 2H-MoS₂", "Local modes of O_S–Ti_Mo in bulk 2H-MoS₂, by charge", "Local modes of O_S–Ti_Mo(0) across hosts"], "method": "Every value is calculated by DFT, and not measured, in the plane-wave PAW program VASP 6.6.1, and is in the meta-GGA r²SCAN unless it's under another method's name. The cell has 72 sites, on the measured lattice (Physical Review B 65, 0921051, 2002), with one mean-value k-point, a cutoff of 500 eV and the PAW files Mo_sv_GW, O_GW_new, S_GW and Ti_sv_GW. Each run began with a rough one in PBEsol. The form and spin that it starts from were the lowest at this charge in HSE06, in a search of many sites, shapes and spins in our DFT code, on an earlier build, in which this charge is stable for some Fermi levels. That leaves out states whose carrier spreads into the host's bands. Such a search misses a lower form in about 4% of cases. r²SCAN relaxed that start, and moved the light atom (O#1) by ±0.02 Å along three axes. The other force constants began as the perfect supercell's in r²SCAN, with guessed springs for new bonds. Those that a local mode needs were then calculated, by further moves along it, until at least 95% of it lay along calculated moves. That analysis is by our own code. To compare methods, the screened hybrid HSE06 and the GGAs PBEsol and RPBE were each set to relax the defect in that cell, and to move it there along the highest of those modes, up to three (only the highest of a degenerate set), allowing for a small change in their shape. All keep that one lattice. Each method's own would change its values. There is no dispersion term, spin–orbit coupling, temperature or zero-point expansion of the lattice.", "lab_check": "For modes of heavier atoms, r²SCAN passed a check against 45 measured lines in semiconductors, with none in an oxide. It found no mode for one. Its harmonic values of the rest were 2.0% off on average and 9% at worst, and its changes between defects in one host were 8% off, with the right sign in 269 of the 270 that were over 3%. HSE06 was about 2% off, and PBEsol and RPBE 3 to 4% too low. Over both H and heavier atoms, 45 isotope shifts were 4.6% off. Most of the measured lines were read in abstracts, reviews and tables, and no mode in a gap of the host's bands was among them.", "known_error": "In 95 defects in oxides, nitrides and other crystals with wide gaps, a cell of about twice this size changed local modes by 0.5% on average and 2.6% at most, but for one that relaxed otherwise. A 2×2×2 k-mesh changed those of about 120 defects by 0.2% on average and 3% at most. Harder PAW files at 950 eV changed 115 defects' modes by 0.5% on average and 7% at most. Moving every atom changed three defects' by at most 0.2%. A mode near a band's edge can count as local in one cell and not in another, and one can be missed if it's weakly localised, above all in a gap, or if it lies mostly on a displaced neighbour. Under 1,000 cm⁻¹ HSE06's values, which come from its forces, are now and then rough. ", "definitions": "A local mode here lies outside the perfect crystal's phonon bands (over 1% above their top, or in a gap and 2.5% clear of them), and has at least 30% of its kinetic energy on the light atoms and their neighbours. The defect's other atoms may have modes of their own, which are given apart, and only where they were calculated and lie over 2% above the bands. The point group is that of the atoms within about 3 Å of the defect, to 0.05 Å. Modes that it makes degenerate are given as one, at their mean, since the cell's shape and its k-points can split them, and can lower the point group too. Wavenumbers are harmonic unless they're called anharmonic, and are for each element's commonest isotope. Whether a mode shows in infrared absorption or Raman scattering isn't calculated. A light atom's force constants and own wavenumbers are with every other atom held, along its three principal axes, and aren't lines of a spectrum. Its quartiles are those of the wavenumbers among which its kinetic energy along that axis is shared once all atoms move. Inside the host's bands these are rough, since they rest mostly on the perfect crystal's force constants, and are no sharp lines. A small v is a vacancy.", "structure_in_r²SCAN": {"shape": "One O lies 0.55 Å from a 3-fold site of S, with 1 Ti at 1.99 Å and 2 Mo at 2.04 Å. One Ti lies on a 6-fold site of Mo, with 1 O at 1.99 Å, 5 S at 2.41 to 2.44 Å and 2 Mo at 3.03 Å. Those two atoms are 1.99 Å apart.", "point_group": "Cs", "atoms_Å": {"O#1": "0.000 0.000 0.000", "Ti#2": "-1.497 0.860 0.989", "Mo#3": "1.531 0.857 1.036", "Mo#4": "0.020 -1.761 1.040", "S#5": "0.017 -0.011 2.688", "S#6": "-1.586 2.751 2.502", "S#7": "-3.175 0.000 2.504"}, "largest_force_left_eV/Å": 0.003}, "electrons_in_r²SCAN": {"net_spin_μB": 0, "least_gap_within_one_spin_at_the_k_point_eV": 0.48, "energies_of_other_net_spins_above_it_unrelaxed_eV": {"2 μB": 0.37}}, "top_of_the_host's_phonon_bands_in_r²SCAN": "476 cm⁻¹, from the force constants of a perfect cell of 120 sites. Those lack the long-range field of the longest longitudinal optical waves, which may lie higher, or in a gap. Without that field a gap among the optical bands can also close, and a mode in it then isn't listed.", "local_modes": [{"r²SCAN_wavenumber_cm⁻¹": 561, "degeneracy": 1, "lies": "18% above the host's phonon bands", "shares_of_its_kinetic_energy": {"O#1": 0.83, "S#5": 0.06, "Mo#3": 0.04, "Mo#4": 0.04, "Ti#2": 0.03}, "moves_for_a_longest_of_1": {"O#1": "-0.21 0.10 -0.97", "Ti#2": "-0.07 0.04 0.07", "Mo#3": "0.06 0.02 0.06", "Mo#4": "0.01 -0.06 0.06", "S#5": "0.00 0.00 0.18"}, "changes_of_bonds_with_those_moves": {"O#1–Ti#2": 0.38, "O#1–Mo#3": 0.69, "O#1–Mo#4": 0.66}, "direction_of_O#1's_move": "14° from the c axis", "isotopes_in_r²SCAN": [{"change": "¹⁸O in place of ¹⁶O at O#1", "wavenumber_cm⁻¹": 535, "shift_cm⁻¹": -26.3}], "by_method_cm⁻¹": {"r²SCAN": 561, "HSE06": 570, "PBEsol": 549, "RPBE": 538}, "methods'_range_as_%_of_their_mean": 5.8}, {"r²SCAN_wavenumber_cm⁻¹": 492, "degeneracy": 1, "lies": "3% above the host's phonon bands, but so near them that the longest longitudinal optical waves, which the cell lacks, may reach it", "shares_of_its_kinetic_energy": {"O#1": 0.84, "Ti#2": 0.06, "Mo#3": 0.04, "Mo#4": 0.03}, "moves_for_a_longest_of_1": {"O#1": "-0.95 -0.28 0.14", "Ti#2": "0.14 -0.01 -0.05", "Mo#3": "0.08 0.01 0.03", "Mo#4": "0.06 0.04 -0.01", "S#5": "-0.05 -0.02 -0.07"}, "changes_of_bonds_with_those_moves": {"O#1–Ti#2": -0.8, "O#1–Mo#3": 0.84, "O#1–Mo#4": -0.35}, "direction_of_O#1's_move": "82° from the c axis", "isotopes_in_r²SCAN": [{"change": "¹⁸O in place of ¹⁶O at O#1", "no_value": "It then mixes with other modes, or no longer counts as local."}], "by_method_cm⁻¹": {"r²SCAN": 492, "HSE06": 496, "PBEsol": 488, "RPBE": 475}, "methods'_range_as_%_of_their_mean": 4.4}, {"r²SCAN_wavenumber_cm⁻¹": 488, "degeneracy": 1, "lies": "2% above the host's phonon bands, but so near them that the longest longitudinal optical waves, which the cell lacks, may reach it", "shares_of_its_kinetic_energy": {"O#1": 0.84, "Ti#2": 0.06, "Mo#4": 0.04, "Mo#3": 0.03}, "moves_for_a_longest_of_1": {"O#1": "-0.24 0.97 0.11", "Ti#2": "0.08 -0.12 -0.04", "Mo#3": "-0.01 -0.08 -0.01", "Mo#4": "0.03 -0.07 0.04", "S#5": "0.00 0.06 -0.07"}, "changes_of_bonds_with_those_moves": {"O#1–Ti#2": -0.79, "O#1–Mo#3": -0.33, "O#1–Mo#4": 0.86}, "direction_of_O#1's_move": "83° from the c axis", "isotopes_in_r²SCAN": [{"change": "¹⁸O in place of ¹⁶O at O#1", "no_value": "It then mixes with other modes, or no longer counts as local."}], "by_method_cm⁻¹": {"r²SCAN": 488, "HSE06": 490, "PBEsol": 480, "RPBE": 469}, "methods'_range_as_%_of_their_mean": 4.4}, {"r²SCAN_wavenumber_cm⁻¹": 271, "degeneracy": 1, "lies": "in the gap between the host's phonon bands, from 241 to 287 cm⁻¹", "motion": "It's mostly a motion of other atoms, with under a tenth of its kinetic energy on O#1.", "shares_of_its_kinetic_energy": {"S#5": 0.19, "Mo#3": 0.15, "Mo#4": 0.14, "Ti#2": 0.1, "S#7": 0.08, "S#6": 0.07}, "moves_for_a_longest_of_1": {"O#1": "0.05 -0.02 0.24", "Ti#2": "-0.53 0.26 0.02", "Mo#3": "0.46 0.19 0.02", "Mo#4": "0.04 -0.48 0.02", "S#5": "-0.69 0.38 -0.62", "S#6": "-0.18 0.49 0.33", "S#7": "-0.51 -0.10 0.39"}, "changes_of_bonds_with_those_moves": {"O#1–Ti#2": 0.44, "O#1–Mo#3": 0.29, "O#1–Mo#4": 0.29}}], "light_atoms_in_r²SCAN": [{"atom": "O#1", "neighbours_Å": {"Ti#2": 1.99, "Mo#3": 2.037, "Mo#4": 2.045}, "principal_axes": [{"axis": "-0.30 0.14 -0.95", "force_constant_eV/Å²": 16.3, "own_wavenumber_cm⁻¹": 526, "quartiles_cm⁻¹": [560, 560, 560]}, {"axis": "0.67 0.74 -0.10", "force_constant_eV/Å²": 12.9, "own_wavenumber_cm⁻¹": 468, "quartiles_cm⁻¹": [490, 490, 490]}, {"axis": "-0.69 0.66 0.31", "force_constant_eV/Å²": 12.3, "own_wavenumber_cm⁻¹": 457, "quartiles_cm⁻¹": [490, 490, 490]}]}], "bonds_by_method_Å": {"O#1–Ti#2": {"r²SCAN": 1.99, "HSE06": 1.979, "PBEsol": 1.993, "RPBE": 2.01}}, "host_crystal": {"primitive_cell_Å": ["3.1690 0.0000 0.0000", "-1.5845 2.7444 0.0000", "0.0000 0.0000 12.3240"], "supercell_matrices": {"72 sites": [[2, 4, 0], [2, -2, 0], [-1, 0, -1]]}}, "run_times": ["r²SCAN relaxation, force constants and local modes, in VASP, in the small cell (72 atoms): 5,410 s on 16 vCPUs (AMD EPYC).", "HSE06 relaxation and displacements, in VASP, in the small cell (72 atoms): 5,165 s on 32 vCPUs (AMD EPYC).", "PBEsol relaxation and displacements, in VASP, in the small cell (72 atoms): 996 s on 16 vCPUs (AMD EPYC).", "RPBE relaxation and displacements, in VASP, in the small cell (72 atoms): 1,139 s on 16 vCPUs (AMD EPYC).", "r²SCAN single point at another spin, in VASP, in the small cell (72 atoms): 301 s on 16 vCPUs (AMD EPYC)."]}